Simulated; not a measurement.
{"formula": "Pd2CuAu", "space_group": "R3m", "property": "plasma frequency and Fermi velocity", "method": {"name": "r²SCAN", "program": "The DFT code and BoltzTraP2 26.3.1", "known_error": "In our tests on 28 metals, its plasma frequencies missed the measured ones by 13% in the median and were mostly too high, most of all in the magnets Fe and FeSn, at 1.7 and 2.6 times the measured."}, "notes": ["BoltzTraP2 interpolated the bands from 338 irreducible k-points. The sums over the Fermi surface are at 300 K, without spin–orbit coupling. The plasma frequency is Drude's, unscreened. All electrons are taken to have one mean free path λ, which isn't calculated. Correlations that make electrons heavier are left out."], "caution": "The crystal's structure or ground state is in some doubt; see the notes after the results.", "values": {"plasma_frequency_eV": 6.0, "rms_fermi_velocity_1e5_m_per_s": 6.13, "resistivity_times_mean_free_path_1e-16_ohm_m2": 9.15, "lowest_plasma_frequency_eV": 5.11, "highest_plasma_frequency_eV": 6.4, "resistivity_times_mean_free_path_along_best_axis_1e-16_ohm_m2": 7.53, "resistivity_times_mean_free_path_along_worst_axis_1e-16_ohm_m2": 16.1}, "structure": {"cell": {"a": 2.78, "c": 26.653}, "sites": [["Pd", "3a", 0, 0, 0], ["Pd", "3a", 0, 0, 0.1797], ["Cu", "3a", 0, 0, 0.5897], ["Au", "3a", 0, 0, 0.7568]], "relaxed_in": "r²SCAN", "starting_structure": "a calculated one from the Alexandria database"}, "ground_state": {"method": "r²SCAN", "program": "dft", "energy_above_hull_meV_per_atom": 56, "magnetic_order": "none"}, "notes_on_the_results": {"notes": ["The plasma frequency is 6.40 eV in the ab plane and 5.11 along c, with a root mean square of 6.00. On their own k-mesh, these sums have 0.55 states per eV and atom at the Fermi level.", "The resistivity times λ is 7.53 × 10⁻¹⁶ Ω m² in the ab plane and 16.1 along c, with a harmonic mean of 9.15.", "The remaining notes are on the crystal's structure and ground state.", "Another structure of this formula, one from Alexandria in space group P4/mmm, lies 44 meV per atom below the crystal."]}, "run_times": {"this_property": ["r²SCAN single point with band energies, 3 runs (4 atoms, 784 k-points): from 24 s (bands at 140 k-points) to 44 s (bands at 320 k-points) on 4 vCPUs (Intel Xeon), summing to 1.8 min.", "BoltzTraP2, band interpolation and Boltzmann transport, 2 runs (4 atoms, 7 bands): 11 s (338 irreducible k-points) and 12 s (140 irreducible k-points) on 4 vCPUs (AMD EPYC).", "Together these used 8.5 vCPU-minutes."]}}